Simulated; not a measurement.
{"property": "core-level binding energies and their shifts (XPS)", "surface": "Ge(100)-(2×1), with one H on each dimer atom", "species": "What this step leaves on the surface.", "step": "Ligand's swap with surface hydrogen, on Ge(100)-(2×1), with one H on each dimer atom: SiH₃(NiPr₂) swaps NiPr₂ for the hydrogen of Ge–H", "equation": "Ge–H* + SiH₃(NiPr₂) → Ge–NiPr₂* + SiH₄", "notation": "A star marks what is bound to the surface. NiPr₂ is diisopropylamido.", "molecules": ["SiH₃(NiPr₂), (diisopropylamino)silane (DIPAS)"], "structure_from": "r²SCAN+rVV10 in our DFT code relaxed it, after a search with a learned potential. In that functional the step's energy is +0.12 eV, where a negative one is downhill. That doesn't show that the step occurs, and the product may have lower forms.", "series": ["Core levels after a step on several surfaces: SiH₃(NiPr₂) swaps NiPr₂ for the hydrogen of X–H, changing the surface"], "slab": "The slab was cut from the bulk crystal, with 7 atomic layers and an H-capped back. The lowest 2 layers and their H are held. Here its cell has 56 Ge, 37 H, 6 C and N in all, on 1.28 nm², which makes 0.78 of the added species per nm².", "definition": "A binding energy is the energy that takes one electron out of that atom's core shell, with the other electrons relaxed and the nuclei held, as in the main line of an X-ray photoelectron spectrum (XPS). It counts from the clean face's vacuum level, with the substrate's own lines held where they are on the clean face, as spectra are aligned in practice. A measured spectrum counts from the sample's Fermi level, and so lies several eV lower, so it's the distances between the lines here, the substrate's included, that compare with one. A shift is this line less the other, so that a positive one is a higher binding energy. Its initial-state part is the change in the depth of the shell's Kohn–Sham level without a hole, and its final-state part is the rest, which is negative where the hole is better screened. Satellites, multiplets and vibrations are left out.", "method": "Plane-wave PAW DFT in VASP 6.6.1, in r²SCAN, HSE06 and PBEsol, all on that one structure, with a cutoff of 450 eV, real-space projectors, Gaussian smearing of 0.05 eV, a shifted 2×2 mesh, and the Coulomb kernel cut off across the vacuum. The PAW files are Ge_d, H, C and N_GW. Each energy is the difference of two self-consistent total energies, with and without the hole (ΔSCF). The hole is spherical and has no spin, and the rest of the core is frozen. The runs have no spin. The electron leaves the slab. Our own classical correction turns the thin slab, with a hole in every cell, into a thick solid with one hole. It treats the hole as a charge in a layered dielectric (after Komsa and Pasquarello, Phys. Rev. Lett. 110, 095505, 2013), whose permittivity is the slab's own answer to a field in r²SCAN. With a hole the bands' fillings are held, with few or no empty bands, so VASP's warnings of too few bands and of their order are expected. The energy is minimised until a step gains under 3 meV, or for at most 16 steps (twice, if those still gain over 30), in PBEsol from the ground state's orbitals, and then in each other functional from the last one's. That aims at the state which grows out of the ground state, though where the hole pulls an empty level down, electrons can drift into it. Ge's 3d shell is in the valence, so a hole in its 3p shell stands in for one in 3d. HSE06 took one point of that mesh, plus r²SCAN's change from there to the whole mesh. Charges are Bader's, from critic2, and count the hole's own. They're only a rough guide to a shift, since a hole makes its atom's basin swell, and the border between two atoms of one element moves easily. So a species' gain of Bader electrons overstates what the hole draws from the slab, most of all where its atom is bonded to the surface. A bond here is a distance within about 0.4 Å of the sum of two covalent radii.", "scale": "The calculation gives only differences, so each functional is made to match one measured line of each element, which no shift depends on: N 1s at 405.52 eV in NH3 gas (as given by Jana and Herbert, 2023); C 1s at 290.84 eV in CH4 gas (as given by Wang and Chong, 2025); Ge 3d5/2 at 36.85 eV in GeH4 gas (our estimate from the unresolved doublet's 36.9 eV in Perry and Jolly, 1973, on a later calibration).", "known_errors": "Our lab check was on bare and ended faces of Si, Ge, diamond and SiC, small organic molecules on Si and Ge, and bare III–V faces. r²SCAN missed 31 measured shifts between two lines of one element in one sample by 0.12 eV on average, or 25% of their mean size (HSE06 by 0.12 eV and PBEsol by 0.14 eV), and by 0.6 at most, and had the right sign in 24 of the 25 of 0.2 eV or more. It missed 6 distances between lines of unlike elements by 0.17 eV on average, or 0.06% (HSE06 by 0.16 eV and PBEsol by 0.24 eV), and by 0.3 at most. In a change of those from one species or surface to another it missed by 0.23 eV, or 25% of the changes' mean size. That met our own marks. On the molecules by which we chose the PAW files, r²SCAN's shifts differed on average from those of all-electron PySCF, whose whole core relaxes, by 0.04 eV for N (1%; 8 molecules; 0.02 eV in the final-state part alone), 0.05 eV for C (1%; 10 molecules; 0.03 eV in the final-state part alone) and 0.04 eV for Ge (1%; 5 molecules; 0.10 eV in the final-state part alone). In tests on a few insulators and semiconductors, a line moved by 0.03 eV on average and 0.16 at most with the holes twice as far apart, at the same coverage (21 holes, in PBEsol); by 0.03 eV on average and 0.10 at most with a thicker slab (9 holes, in PBEsol); by 0.01 eV on average and 0.08 at most with a finer k-mesh (15 holes, in PBEsol); by 0.03 eV on average and 0.13 at most with a cutoff of 600 eV and exact projectors (9 holes, in r²SCAN). No shift of a surface species from a free molecule was checked against measurements, and such a one also has the error of the face's vacuum level. The lines are for this coverage, and include the field of the species in the other cells. In three PBEsol tests outside metals, a quarter of the coverage moved a line by 0.14 to 0.37 eV, or 14 to 27% of the species' change to the vacuum level. A line also depends on its structure: bonds 0.02 Å shorter moved one molecule's Hf 4f by 0.22 eV.", "substrate": {"about": "Its own lines are of a hole on one atom near the clean slab's middle, which is only 4 Å under its outermost atoms, moved by their initial-state shifts to the mean of that element's atoms there.", "binding_energy_eV": {"Ge 3d5/2": {"r²SCAN": 33.66, "HSE06": 33.71, "PBEsol": 33.7}}, "standard_deviation_of_those_atoms'_levels_in_r²SCAN_eV": {"Ge": 0.12}, "electronic_permittivity_in_the_slab's_middle_in_r²SCAN": 14.3, "change_of_the_vacuum_level_from_the_clean_face's_in_r²SCAN_eV": -0.32}, "lines": [{"line": "N 1s", "atom": "N1", "which_is": "N in C6H14N, bonded to 2 C, and to Ge of the surface", "atoms_like_it_with_itself": 1, "bond_lengths_ang": {"C": [1.46, 1.47], "surface Ge": [1.83]}, "height_over_the_clean_face's_outermost_heavy_atom_ang": 1.8, "binding_energy_eV": {"r²SCAN": 402.05, "HSE06": 402.04, "PBEsol": 402.22}, "shifts": [{"from": "free SiH3(NiPr2)'s N bonded to 2 C and Si", "eV": {"r²SCAN": -1.58, "HSE06": -1.62, "PBEsol": -1.59}, "initial-state_part_in_r²SCAN_eV": 0.56, "final-state_part_in_r²SCAN_eV": -2.14}], "in_r²SCAN": {"bader_charge_without_and_with_the_hole_e": [-1.28, -1.2], "species'_gain_of_bader_electrons_with_the_hole": 0.38, "correction_for_the_hole's_images_already_included_eV": 2.61}}, {"line": "C 1s", "atom": "C2", "which_is": "C in C6H14N, bonded to H, N and 2 C", "atoms_like_it_with_itself": 2, "bond_lengths_ang": {"H": [1.09], "N": [1.46], "C": [1.53, 1.53]}, "height_over_the_clean_face's_outermost_heavy_atom_ang": 3.0, "binding_energy_eV": {"r²SCAN": 290.16, "HSE06": 290.16, "PBEsol": 290.19}, "shifts": [{"from": "free SiH3(NiPr2)'s C bonded to H, N and 2 C", "eV": {"r²SCAN": -1.2, "HSE06": -1.24, "PBEsol": -1.23}, "initial-state_part_in_r²SCAN_eV": 0.26, "final-state_part_in_r²SCAN_eV": -1.46}], "in_r²SCAN": {"bader_charge_without_and_with_the_hole_e": [0.47, -0.69], "species'_gain_of_bader_electrons_with_the_hole": 0.22, "range_of_the_like_atoms'_initial-state_shifts_from_this_one_eV": [0.0, 0.08], "correction_for_the_hole's_images_already_included_eV": 2.83}}, {"line": "C 1s", "atom": "C3", "which_is": "C in C6H14N, bonded to 3 H and C", "atoms_like_it_with_itself": 4, "bond_lengths_ang": {"H": [1.09, 1.09, 1.09], "C": [1.53]}, "height_over_the_clean_face's_outermost_heavy_atom_ang": 3.2, "binding_energy_eV": {"r²SCAN": 289.07, "HSE06": 289.05, "PBEsol": 289.05}, "shifts": [{"from": "free SiH3(NiPr2)'s C bonded to 3 H and C", "eV": {"r²SCAN": -1.23, "HSE06": -1.27, "PBEsol": -1.28}, "initial-state_part_in_r²SCAN_eV": 0.24, "final-state_part_in_r²SCAN_eV": -1.47}], "in_r²SCAN": {"bader_charge_without_and_with_the_hole_e": [-0.02, -1.1], "species'_gain_of_bader_electrons_with_the_hole": 0.16, "correction_for_the_hole's_images_already_included_eV": 2.87}}, {"line": "Ge 3d5/2", "atom": "Ge4", "which_is": "surface Ge bonded to 3 Ge, and to N of the species", "atoms_like_it_with_itself": 1, "bond_lengths_ang": {"Ge": [2.48, 2.48, 2.51], "species N": [1.83]}, "height_over_the_clean_face's_outermost_heavy_atom_ang": 0.1, "binding_energy_eV": {"r²SCAN": 33.98, "HSE06": 34.05, "PBEsol": 34.0}, "shifts": [{"from": "the substrate's own line", "eV": {"r²SCAN": 0.33, "HSE06": 0.34, "PBEsol": 0.29}, "initial-state_part_in_r²SCAN_eV": 0.13, "final-state_part_in_r²SCAN_eV": 0.2}], "in_r²SCAN": {"bader_charge_without_and_with_the_hole_e": [0.61, 0.37], "correction_for_the_hole's_images_already_included_eV": 2.32}}], "agreement_of_the_functionals": {"shifts_whose_sign_they_agree_on": 4, "shifts_whose_sign_they_disagree_on": 0, "their_mean_span": "0.05 eV, or 4% of the shifts' mean size"}, "clean_face's_top_atoms'_binding_energies_in_r²SCAN_eV": ["Ge bonded to H and 3 Ge, 0.0 Å deep: 33.81", "Ge bonded to 4 Ge, 1.3 Å deep: 33.65"], "structure": {"about": "In Å, with z along the outward normal. The atoms with lines are numbered, and the rest of the species and the slab's nearest atoms follow.", "cell_ang": [[11.313, 0.0, 0.0], [0.0, 11.313, 0.0], [0.0, 0.0, 24.0]], "atoms": ["N1 0.00 0.00 0.00", "C2 0.56 -0.51 1.25", "C3 2.05 -0.19 1.39", "Ge4 0.51 -0.49 -1.69", "C -0.48 2.32 0.73", "C -1.03 1.04 0.10", "C -2.28 0.53 0.81", "C 0.26 -2.00 1.44", "H -0.14 2.15 1.75", "H 0.37 2.70 0.15", "H -1.24 3.10 0.76", "H -1.32 1.29 -0.93", "H -2.07 0.25 1.84", "H -2.68 -0.35 0.29", "H -3.06 1.30 0.83", "H 0.05 0.02 2.05", "H -0.82 -2.17 1.43", "H 0.66 -2.36 2.39", "H 0.70 -2.60 0.65", "H 2.21 0.88 1.34", "H 2.44 -0.56 2.35", "H 2.64 -0.66 0.60", "H -3.15 3.17 -0.35", "H 2.75 -2.74 -0.43", "Ge -1.39 -1.39 -3.01", "Ge 1.41 1.41 -3.01", "Ge 2.29 -2.27 -1.81", "H 2.94 2.80 -0.35", "H -2.77 -2.92 -0.34", "H 5.43 0.24 -0.35", "H -0.22 -5.40 -0.35", "Ge -3.47 3.49 -1.81", "Ge 3.29 2.40 -1.79"]}, "run_times": ["the ground state of a slab in VASP, in PBEsol and then r²SCAN, with its answer to a field (100 atoms): 1,407 s on 16 vCPUs (AMD EPYC).", "the ground state of a slab in VASP, in PBEsol and then r²SCAN and then HSE06 (100 atoms): 2,391 s on 16 vCPUs (AMD EPYC).", "a core hole of a slab in VASP, in PBEsol and then r²SCAN, 4 runs (100 atoms): 523 to 677 s each on 16 vCPUs (Intel Xeon).", "a core hole of a slab in VASP, in PBEsol and then r²SCAN and then HSE06, 4 runs (100 atoms): 1,350 to 2,844 s each on 16 vCPUs (AMD EPYC, Intel Xeon)."]}